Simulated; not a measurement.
{"formula": "CaYS2", "space_group": "P6_3/mmc", "property": "band gap", "method": {"name": "HSE06, without phonons or spin–orbit coupling", "program": "dft", "known_error": "In our tests HSE06 closed several narrow gaps, of up to 0.3 eV, and an optical one of 0.75 eV. A zero can also be false where the real crystal has a lower symmetry."}, "notes": ["The calculation keeps the crystal's symmetry, so it could miss a gap that needs orbitals or charges to order, or atoms to pair."], "caution": "The crystal's structure or ground state is in some doubt; see the notes after the results.", "structure": {"cell": {"a": 3.907, "c": 13.364}, "sites": [["Ca", "2c", "1/3", "2/3", 0.25], ["Y", "2a", 0, 0, 0], ["S", "4f", "1/3", "2/3", 0.6198]], "relaxed_in": "r²SCAN", "starting_structure": "a calculated one from the Alexandria database"}, "values": {"band_gap_eV": 0.0}, "ground_state": {"method": "r²SCAN", "program": "dft", "energy_above_hull_meV_per_atom": 73, "band_gap_eV": 0.0, "magnetic_order": "none"}, "notes_on_the_results": {"notes": ["The remaining notes are on the crystal's structure and ground state.", "Another structure of this formula, one from Alexandria in space group R-3m, lies 54 meV per atom below the crystal."]}, "run_times": {"this_property": ["HSE06 single point with band energies (8 atoms, 98 k-points, bands at 6 k-points): 20 s on 16 vCPUs (Intel Xeon)."]}}